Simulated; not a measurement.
{"formula": "PbCO3", "space_group": "Pnma", "property": "effective masses", "method": {"name": "r²SCAN without spin–orbit coupling or phonons, as the bare bands' conductivity masses, averaged over each edge's carriers at 300 K", "program": "The DFT code and BoltzTraP2 26.3.1", "known_error": "Without spin–orbit coupling, masses in compounds of Tl, Pb, Bi, Po or At can be far off, and in our tests on two lead chalcogenides were about four times the measured ones or more."}, "notes": ["A carrier's mass is the harmonic mean over directions.", "The distance to the next band is the least at one k-point, among the states within 0.1 eV of the edge.", "Spin–orbit coupling on its heavy atoms can change the masses markedly.", "Coordinates of k are in the reciprocal axes of the conventional cell.", "The remaining notes are on the crystal's structure and ground state.", "The gap in r²SCAN is typically 20 to 30% too narrow, by our tests.", "With spin–orbit coupling a gap in r²SCAN is usually too narrow, so it needn't be nearer the real one than the gap without."], "structure": {"cell": {"a": 6.095, "b": 5.189, "c": 8.529}, "sites": [["Pb", "4c", 0.2459, 0.25, 0.0831], ["C", "4c", 0.0886, 0.25, 0.7397], ["O", "4c", 0.097, 0.25, 0.5887], ["O", "8d", 0.0906, 0.0351, 0.8154]], "relaxed_in": "r²SCAN", "starting_structure": "a measured one from the Crystallography Open Database"}, "values": {"electron_mass_mₑ": 0.65, "electron_masses_by_direction_mₑ": {"along b": 0.56, "along c": 0.58, "along a": 0.88}, "electron_density_of_states_mass_mₑ": 0.65, "effective_density_of_conduction_states_at_300_K_per_cm3": 1.3e+19, "conduction_bottom_at": "Γ", "distance_to_the_next_conduction_band_eV": 0.74, "hole_mass_mₑ": 1.9, "hole_masses_by_direction_mₑ": {"along c": 1.2, "along b": 1.7, "along a": 4.7}, "hole_density_of_states_mass_mₑ": 3.5, "effective_density_of_valence_states_at_300_K_per_cm3": 1.6e+20, "valence_top_at": "near k = (0, 0.25, 0)", "distance_to_the_next_valence_band_eV": 0.01}, "ground_state": {"method": "r²SCAN", "program": "dft", "energy_above_hull_meV_per_atom": 0, "magnetic_order": "none"}, "run_times": {"this_property": ["r²SCAN single point with band energies, 6 runs (20 atoms, 36 k-points): from 7 s (bands at 45 k-points) to 18 s (bands at 320 k-points) on 16 vCPUs (AMD EPYC), summing to 79 s.", "r²SCAN single point with band energies (20 atoms, 36 k-points, bands at 1 k-point): 21 s on 4 vCPUs (Intel Xeon).", "BoltzTraP2, band interpolation and Boltzmann transport (20 atoms, 7 bands, 640 irreducible k-points): 17 s on 4 vCPUs (Intel Xeon).", "Together these used 24 vCPU-minutes."]}}